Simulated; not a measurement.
{"formula": "Ti3V3Ir2", "space_group": "Pmm2", "property": "Bader charges", "method": {"name": "r²SCAN, with Bader's analysis of the density", "program": "our DFT code", "known_error": "In our tests on over 100 crystals, our DFT code's and VASP's mean charges of an element differed by 0.01 e in the median, and by about 0.3 e at most, in perchlorates, where our DFT code's match a calculation with all the electrons."}, "notes": ["Sites are numbered by element in the order of the structure's list, and are given only where an element's atoms differ by 0.05 e or more.", "A Bader charge is not an oxidation state: in a salt it's usually smaller, and in an alloy it also counts how the atoms share the space.", "Our own script averages the atoms' charges, and gives any maximum of the density on a bond between two like atoms of a non-metal or metalloid to those atoms.", "Electrons between the atoms, as in an electride, count as an atom's unless the density has a maximum there.", "The values leave out spin–orbit coupling."], "caution": "The crystal's structure or ground state is in some doubt; see the notes after the results.", "structure": {"cell": {"a": 4.822, "b": 4.934, "c": 4.868}, "sites": [["Ti", "1a", 0, 0, 0], ["Ti", "2h", 0.5, 0.2514, 0.2517], ["V", "1a", 0, 0, 0.5053], ["V", "2f", 0.2493, 0.5, 0.7531], ["Ir", "1b", 0, 0.5, 0.2552], ["Ir", "1c", 0.5, 0, 0.7485]], "relaxed_in": "r²SCAN", "starting_structure": "a calculated one from the Open Quantum Materials Database"}, "values": {"mean_charges_e": {"Ti": 1.12, "V": 0.65, "Ir": -2.65}, "charges_of_unlike_sites_e": {"Ti1": 1.17, "Ti2": 1.1, "V1": 0.59, "V2": 0.67}, "mean_basin_volumes_Å3": {"Ti": 10.3, "V": 11.7, "Ir": 25.0}}, "ground_state": {"method": "r²SCAN", "program": "our DFT code", "energy_above_hull_meV_per_atom": 61, "magnetic_order": "antiferromagnetic", "kind_of_order_is_decided_in_this_method": false}, "notes_on_the_results": {"notes": ["The remaining notes are on the crystal's structure and ground state.", "The magnetic order is undecided, since the lowest states are too close to rank with confidence. DFT often gives a metal weak moments that the real one lacks, so this one's may not be real."]}, "run_times": {"this_property": ["Our DFT code, r²SCAN single point with Bader charges (16 atoms, 392 k-points, spin-polarised): 2.3 min on 16 vCPUs (AMD EPYC)."]}}